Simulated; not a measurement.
{"formula": "CoGe", "space_group": "P2_13", "property": "a calculation that gave no result", "of": {"calculation": "a swap", "settings": {"elements": "metals"}}, "method": {"name": "a swap, for the crystal as relaxed in r²SCAN", "program": "dft"}, "notes": ["The remaining notes are on the crystal's structure and ground state.", "A real form can lie above another if it is made at high pressure or temperature. DFT can also misrank two forms, as r²SCAN puts rutile above anatase, and hcp Co above bcc.", "r²SCAN puts the magnetic metals Cr, Fe and Co too low in energy beside many of their compounds, so one that has been made can seem unstable, most of all where that element is among its competing phases."], "caution": "The crystal's structure or ground state is in some doubt; see the notes after the results.", "structure": {"cell": {"a": 4.587}, "sites": [["Co", "4a", 0.1138, 0.1138, 0.1138], ["Ge", "4a", 0.4103, 0.4103, 0.4103]], "relaxed_in": "r²SCAN", "starting_structure": "a calculated one from the Materials Project"}, "ground_state": {"method": "r²SCAN", "program": "dft", "energy_above_hull_meV_per_atom": 84, "magnetic_order": "antiferromagnetic", "kind_of_order_is_decided_in_this_method": false}, "notes_on_the_results": {"notes": ["The calculation didn't finish.", "The remaining notes are on the crystal's structure and ground state.", "The crystal lies 84 meV per atom above another structure of this formula, one built by analogy with a form of NiGe, in space group Pnma.", "The magnetic order is undecided, since the lowest states are too close to rank with confidence. DFT often gives a metal weak moments that the real one lacks, so this one's may not be real.", "In its magnetic order, a distortion strains the crystal by up to 0.5% and shifts atoms by up to 0.02 Å, which is averaged out in the structure that is given."]}, "run_times": {"this_calculation": ["The learned potential PET-OMat, relaxations of a supercell with an antisite pair (96 atoms, 9 defect positions): 58 s on 16 vCPUs (Intel Xeon).", "r²SCAN relaxation in a fixed cell, unfinished, 7 runs (96 atoms, 3×3×3 k-mesh, spin-polarised): 6.4 h each on 16 vCPUs (AMD EPYC), summing to 45 h.", "r²SCAN relaxation in a fixed cell, with its SCF unconverged, 2 runs (96 atoms, 3×3×3 k-mesh, spin-polarised): 5.4 to 5.5 h each on 16 vCPUs (AMD EPYC).", "r²SCAN relaxation in a fixed cell, out of memory, 2 runs (96 atoms, 3×3×3 k-mesh, spin-polarised): 6 to 7 s each on 32 vCPUs (AMD EPYC).", "r²SCAN relaxation in a fixed cell, unfinished, 2 runs (96 atoms, 3×3×3 k-mesh, spin-polarised): 6.4 h each on 16 vCPUs (AMD EPYC).", "r²SCAN single point, 2 runs (16 atoms, spin-polarised): 53 s (162 k-points) and 2.5 min (750 k-points) on 16 vCPUs (AMD EPYC).", "Together these used 1096 vCPU-hours."]}}